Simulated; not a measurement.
{"formula": "InRhO3", "space_group": "Pnma", "property": "Bader charges", "method": {"name": "r²SCAN, with Bader's analysis of the density", "program": "our DFT code", "known_error": "In our tests on over 100 crystals, our DFT code's and VASP's mean charges of an element differed by 0.01 e in the median, and by about 0.3 e at most, in perchlorates, where our DFT code's match a calculation with all the electrons."}, "notes": ["A Bader charge is not an oxidation state: in a salt it's usually smaller, and in an alloy it also counts how the atoms share the space.", "Our own script averages the atoms' charges, and gives any maximum of the density on a bond between two like atoms of a non-metal or metalloid to those atoms.", "The remaining notes are on the crystal's structure and ground state.", "A real form can lie above another if it is made at high pressure or temperature. DFT can also misrank two forms, as r²SCAN puts rutile above anatase, and hcp Co above bcc.", "The gap of an oxide of Zn, Cd, In or tetravalent Sn in r²SCAN is often half the real one."], "caution": "The crystal's structure or ground state is in some doubt; see the notes after the results.", "structure": {"cell": {"a": 5.435, "b": 7.729, "c": 5.255}, "sites": [["In", "4c", 0.0646, 0.25, 0.4744], ["Rh", "4a", 0, 0, 0], ["O", "4c", 0.431, 0.25, 0.6374], ["O", "8d", 0.1983, 0.5775, 0.695]], "relaxed_in": "r²SCAN", "starting_structure": "a calculated one from the Materials Project"}, "values": {"mean_charges_e": {"In": 1.97, "Rh": 1.36, "O": -1.11}, "mean_basin_volumes_Å3": {"In": 11.6, "Rh": 11.6, "O": 10.7}}, "ground_state": {"method": "r²SCAN", "program": "our DFT code", "energy_above_hull_meV_per_atom": 47, "magnetic_order": "none"}, "notes_on_the_results": {"notes": ["The remaining notes are on the crystal's structure and ground state.", "Another structure of this formula, one from the Materials Project in space group P2_1/c, lies 30 meV per atom below the crystal."]}, "run_times": {"this_property": ["Our DFT code, r²SCAN single point with Bader charges (20 atoms, 200 k-points): 29 s on 4 vCPUs (AMD EPYC)."]}}